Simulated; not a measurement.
{"material": "amorphous SiO₂/largely crystalline HfO₂ with an oxide layer of 75% Sr and 25% V", "family": "dipole layers between amorphous silica and largely crystalline hafnia", "design": {"dopant": "V", "codopant": "Sr", "share": 75}, "added_cations_1e14_per_cm2": {"Sr": 5.44, "V": 1.81}, "method": "Learned potentials made this structure. NEP89 quenched the two films, and PET-MAD relaxed them, and then, with every mass set to 25 u, melted the middle of the stack at 5000 K, held it at 3200 K for 4.5 ps, cooled it to 1400 K in 9 ps and then to 100 K, and relaxed it. r²SCAN at 500 eV (PAW, Γ point, dipole correction) then relaxed it for up to 12 steps, towards 0.12 eV/Å. Atoms tagged 0 stayed where the potentials put them, and those tagged 2 moved as one body. The undoped stacks' and crystalline oxides' values were calculated beforehand in the DFT code, with the same PAW files. A threshold shift is the vacuum step of a blank, which is the same stack with a layer of HfO₂, less this stack's.", "check_against_measurements": "This method missed its check: for six elements, differences between mean shifts were 0.32 V off, where 0.25 was allowed and predicting no change gives 0.44. That supports a large change's direction, and not its size. The other quantities are unchecked. Measured with Sr alone, in other stacks: the most negative of five caps of unknown dose (Kirsch et al., Applied Physics Letters, 2008), whose shifts were 0.25 to 0.6 V in size (Sivasubramani et al., VLSI Symposium 2007). No measured shift was compared for V.", "limits": "There is no silicon channel, gate metal or fixed charge, and the layer was put at the interface by hand. The potentials have no explicit long-range electrostatics. PET-MAD's energies favour large dipoles more than r²SCAN's do, so it probably exaggerates differences between layers. The slab's free faces can set its gap. The melt's height is fixed by an assumed volume for each oxide, which the added thickness mostly repeats.", "note": "This is one small glass. Its step scatters from glass to glass by 0.6 to 1.2 V, depending on the layer, so only the mean of many is a prediction. A state's shares are as the DFT code divides it among the atoms, and another division would give other shares.", "zero_of_the_shifts": "The blank only adds HfO₂ to HfO₂, which should shift nothing, yet its vacuum step lies 0.26 ± 0.05 V from that of the stack with no layer, for an unknown cause. So the zero of these shifts is unsure by about that much, and those from the blank were mostly more negative than the measured ones.", "threshold_shift_of_all_cells_V": {"mean": -0.966, "standard_error": 0.083, "cells": 128, "mean_from_the_stack_with_no_layer": -0.702}, "r2SCAN": {"vacuum_step_hafnia_less_silica_eV": -1.777, "slab_gap_eV": 2.5, "highest_filled_state_shares": {"O": 0.94, "Si": 0.02, "Hf": 0.0, "Sr": 0.03, "V": 0.0}, "lowest_empty_state_shares": {"O": 0.26, "Si": 0.01, "Hf": 0.02, "Sr": 0.01, "V": 0.71}, "threshold_shift_V": -0.226, "largest_force_left_eV_per_angstrom": 0.114, "dopants": {"Sr": {"effective_coordination_number": 5.59, "oxygen_bond_angstrom": 2.534, "share_of_its_oxygens_on_Si": 0.52, "share_of_its_oxygens_on_Hf": 0.57}, "V": {"effective_coordination_number": 3.94, "oxygen_bond_angstrom": 1.723, "share_of_its_oxygens_on_Si": 0.25, "share_of_its_oxygens_on_Hf": 0.62}}, "Si_O_Si_bridges": 41, "oxygens_on_one_Si": 14, "O_O_bonds": 0}, "structure_from_the_learned_potentials": {"cell_angstrom": [10.5, 10.5, 30.0], "elements": "O O Si O Si Si Si O O O O Si O O O O O O O Si O Si O Si O Si Si O O Si O Si O O O O O Si O O Si O Si Si O O Si O O O O Si Si O O O Si O Si O O O O O O O O Si O Si Si O Hf O O Hf O Hf O O Hf O Hf O O O O O Hf Hf O O Hf O O O O Hf O O Hf O O O O O O O Hf Hf O O O O Hf O Hf O Hf Hf O O Hf Hf Hf O O Hf O O Hf O Hf O O O O Hf O Hf O O O O Sr O Sr O O O O O O V Sr V Sr O Sr O O O Sr", "tags": "0111000110110110100101010110110110111100010001011111101100011000100111012211111112222121122112112121121111221221212222211222112122222111221121211111111111111111111", "positions_angstrom": [[1.367, 3.552, 9.187], [0.534, 5.205, 10.85], [6.937, 4.774, 9.699], [4.092, 3.257, 13.384], [2.68, 0.043, 7.392], [1.785, 3.06, 7.691], [7.221, 2.867, 6.076], [3.974, 8.336, 10.874], [6.012, 9.958, 11.398], [1.906, 1.447, 7.624], [7.783, 1.156, 11.024], [5.193, 8.668, 11.917], [5.672, 4.278, 8.779], [1.164, 1.577, 20.945], [3.02, 9.435, 15.302], [3.459, 10.0, 8.738], [1.177, 1.299, 13.93], [0.466, 3.497, 6.766], [2.461, 7.602, 8.718], [3.164, 2.333, 17.813], [6.526, 1.433, 5.675], [1.034, 6.655, 14.447], [8.234, 2.994, 7.428], [7.481, 10.13, 10.697], [9.153, 5.465, 6.698], [3.704, 8.138, 14.63], [7.182, 2.076, 14.502], [6.089, 9.77, 6.909], [8.817, 9.312, 11.169], [6.974, 2.482, 11.454], [8.081, 5.749, 9.016], [10.441, 9.212, 11.004], [0.687, 2.623, 11.59], [5.876, 3.805, 6.289], [2.954, 1.385, 11.958], [0.372, 7.76, 11.605], [6.322, 5.505, 11.025], [1.385, 3.828, 10.745], [10.291, 7.312, 8.011], [7.688, 7.738, 7.486], [4.943, 3.433, 7.599], [6.074, 0.924, 14.518], [8.811, 6.591, 7.819], [9.366, 3.856, 6.546], [3.839, 0.305, 6.244], [4.462, 8.787, 13.352], [5.399, 0.698, 6.641], [2.974, 3.897, 11.124], [6.445, 7.69, 12.132], [7.012, 5.777, 13.747], [0.03, 7.84, 14.769], [10.339, 6.245, 11.859], [7.153, 6.242, 12.227], [5.242, 8.067, 8.698], [7.658, 3.514, 10.405], [1.159, 0.114, 17.266], [3.756, 8.474, 9.27], [8.5, 3.417, 5.156], [6.584, 8.789, 8.076], [5.346, 2.453, 11.212], [0.374, 5.724, 13.304], [1.533, 9.385, 7.095], [3.312, 3.668, 7.389], [7.314, 9.8, 9.125], [7.312, 2.78, 13.023], [0.505, 9.265, 9.488], [5.182, 1.82, 7.831], [1.319, 1.314, 12.347], [8.732, 6.281, 11.819], [3.889, 2.774, 11.887], [1.046, 8.33, 8.274], [0.645, 10.426, 11.799], [8.399, 9.637, 23.309], [4.901, 0.572, 24.837], [10.316, 8.951, 19.233], [0.942, 0.161, 19.381], [2.681, 1.284, 19.014], [5.213, 7.079, 17.671], [8.387, 9.586, 21.268], [1.78, 6.818, 20.67], [9.816, 2.599, 20.595], [10.146, 5.505, 23.028], [1.394, 4.386, 23.313], [3.149, 0.249, 23.025], [3.147, 5.496, 23.019], [1.406, 9.39, 21.227], [10.149, 0.254, 23.017], [8.217, 4.504, 17.13], [3.043, 5.224, 20.012], [6.649, 6.972, 24.41], [1.397, 0.571, 24.838], [4.69, 7.274, 15.601], [3.048, 9.872, 17.282], [1.394, 3.013, 24.788], [4.236, 6.891, 19.515], [8.339, 4.224, 21.098], [4.894, 3.014, 24.792], [8.564, 5.313, 19.144], [3.146, 2.97, 22.831], [9.907, 6.622, 17.795], [6.428, 3.248, 20.566], [8.396, 5.824, 24.844], [4.882, 8.997, 17.548], [1.827, 4.082, 21.079], [2.639, 9.272, 19.124], [4.647, 4.261, 21.162], [10.147, 8.228, 22.831], [6.648, 8.226, 22.827], [6.743, 0.03, 20.725], [10.148, 6.975, 24.416], [4.898, 5.823, 24.833], [7.857, 1.759, 20.647], [10.149, 2.978, 22.83], [5.267, 5.04, 17.03], [3.149, 6.969, 24.406], [3.148, 8.222, 22.823], [10.149, 1.721, 24.411], [6.65, 0.253, 23.02], [6.649, 1.719, 24.415], [3.121, 2.341, 20.82], [6.434, 2.49, 18.213], [8.399, 0.571, 24.837], [1.398, 9.636, 23.309], [3.148, 1.719, 24.416], [0.026, 7.817, 20.873], [9.923, 1.363, 19.0], [8.397, 8.266, 24.783], [3.307, 8.377, 20.686], [4.897, 8.264, 24.781], [8.4, 3.013, 24.785], [4.897, 4.381, 23.312], [6.649, 5.501, 23.022], [8.398, 4.388, 23.315], [10.031, 3.98, 19.175], [4.924, 9.476, 21.17], [7.171, 7.024, 17.904], [1.4, 8.265, 24.782], [4.899, 9.635, 23.309], [5.118, 1.642, 20.738], [8.485, 8.528, 18.44], [1.4, 5.824, 24.839], [3.625, 3.444, 18.99], [6.643, 2.974, 22.834], [8.515, 9.078, 16.6], [4.887, 5.023, 14.577], [4.114, 1.205, 17.03], [10.303, 2.812, 16.883], [6.657, 4.717, 19.181], [1.994, 7.792, 17.104], [2.199, 2.925, 16.725], [6.497, 3.253, 15.565], [8.544, 1.647, 15.277], [2.594, 7.03, 14.121], [6.58, 3.876, 17.251], [10.311, 10.181, 15.2], [1.088, 6.431, 17.307], [3.585, 1.304, 14.578], [7.105, 9.844, 18.937], [8.456, 6.707, 15.547], [1.01, 5.598, 15.741], [8.849, 6.996, 20.169], [1.965, 5.412, 18.308], [6.556, 0.302, 16.805]]}, "structure_after_r2SCAN": {"cell_angstrom": [10.5, 10.5, 30.0], "elements": "O O Si O Si Si Si O O O O Si O O O O O O O Si O Si O Si O Si Si O O Si O Si O O O O O Si O O Si O Si Si O O Si O O O O Si Si O O O Si O Si O O O O O O O O Si O Si Si O Hf O O Hf O Hf O O Hf O Hf O O O O O Hf Hf O O Hf O O O O Hf O O Hf O O O O O O O Hf Hf O O O O Hf O Hf O Hf Hf O O Hf Hf Hf O O Hf O O Hf O Hf O O O O Hf O Hf O O O O Sr O Sr O O O O O O V Sr V Sr O Sr O O O Sr", "tags": "0111000110110110100101010110110110111100010001011111101100011000100111012211111112222121122112112121121111221221212222211222112122222111221121211111111111111111111", "positions_angstrom": [[1.367, 3.552, 9.187], [0.717, 5.254, 10.939], [6.956, 4.751, 9.696], [4.126, 3.464, 13.388], [2.68, 0.043, 7.392], [1.785, 3.06, 7.691], [7.221, 2.867, 6.076], [3.985, 8.398, 10.88], [6.044, 10.048, 11.432], [1.906, 1.447, 7.624], [7.862, 1.168, 11.027], [5.264, 8.701, 11.86], [5.672, 4.278, 8.779], [1.054, 1.729, 21.223], [3.241, 9.691, 15.343], [3.459, 10.0, 8.738], [1.176, 1.327, 13.968], [0.466, 3.497, 6.766], [2.461, 7.602, 8.718], [3.081, 2.624, 17.956], [6.526, 1.433, 5.675], [1.02, 6.906, 14.513], [8.234, 2.994, 7.428], [7.516, 10.152, 10.696], [9.153, 5.465, 6.698], [3.793, 8.325, 14.685], [7.206, 2.319, 14.564], [6.089, 9.77, 6.909], [8.869, 9.356, 11.176], [7.069, 2.499, 11.466], [8.081, 5.749, 9.016], [10.491, 9.267, 11.017], [0.807, 2.668, 11.631], [5.876, 3.805, 6.289], [3.052, 1.438, 12.112], [0.437, 7.828, 11.634], [6.396, 5.436, 11.074], [1.495, 3.844, 10.743], [10.291, 7.312, 8.011], [7.688, 7.738, 7.486], [4.943, 3.433, 7.599], [5.964, 1.314, 14.692], [8.811, 6.591, 7.819], [9.366, 3.856, 6.546], [3.839, 0.305, 6.244], [4.665, 8.665, 13.364], [5.399, 0.698, 6.641], [3.099, 3.857, 11.032], [6.557, 7.75, 11.784], [7.086, 6.096, 13.7], [-0.024, 8.06, 14.818], [10.448, 6.303, 11.884], [7.261, 6.337, 12.136], [5.242, 8.067, 8.698], [7.709, 3.488, 10.349], [1.108, 0.29, 17.404], [3.756, 8.474, 9.27], [8.5, 3.417, 5.156], [6.584, 8.789, 8.076], [5.437, 2.462, 11.295], [0.431, 5.908, 13.387], [1.533, 9.385, 7.095], [3.312, 3.668, 7.389], [7.314, 9.8, 9.125], [7.461, 2.826, 13.015], [0.505, 9.265, 9.488], [5.182, 1.82, 7.831], [1.402, 1.344, 12.392], [8.842, 6.268, 11.746], [3.983, 2.818, 11.939], [1.046, 8.33, 8.274], [0.738, 10.481, 11.773], [8.294, 9.849, 23.496], [4.796, 0.784, 25.024], [10.239, 9.138, 19.4], [0.868, 0.364, 19.581], [2.236, 1.881, 19.152], [5.142, 7.207, 17.785], [8.273, 9.793, 21.447], [1.693, 7.044, 20.79], [9.7, 2.764, 20.803], [10.042, 5.717, 23.215], [1.29, 4.598, 23.5], [3.044, 0.461, 23.212], [3.042, 5.708, 23.206], [1.315, 9.572, 21.393], [10.044, 0.466, 23.204], [8.304, 4.72, 17.242], [2.968, 5.44, 20.136], [6.544, 7.184, 24.597], [1.292, 0.783, 25.025], [4.706, 7.438, 15.707], [2.972, 9.996, 17.364], [1.289, 3.225, 24.974], [4.13, 7.108, 19.644], [8.254, 4.423, 21.313], [4.789, 3.226, 24.978], [8.482, 5.447, 19.27], [3.042, 3.182, 23.018], [9.881, 6.827, 17.919], [6.323, 3.483, 20.854], [8.291, 6.037, 25.031], [4.806, 9.108, 17.688], [1.76, 4.299, 21.228], [2.726, 9.771, 19.354], [4.557, 4.523, 21.356], [10.042, 8.44, 23.018], [6.543, 8.438, 23.014], [6.642, 0.214, 20.849], [10.044, 7.187, 24.603], [4.793, 6.035, 25.02], [7.714, 1.966, 20.8], [10.044, 3.19, 23.017], [5.299, 5.207, 17.04], [3.044, 7.182, 24.593], [3.043, 8.434, 23.009], [10.045, 1.933, 24.598], [6.545, 0.465, 23.207], [6.544, 1.931, 24.602], [2.975, 2.578, 20.983], [6.48, 2.561, 17.777], [8.294, 0.783, 25.024], [1.293, 9.848, 23.496], [3.044, 1.931, 24.602], [-0.076, 8.011, 21.044], [9.803, 1.51, 19.231], [8.293, 8.478, 24.97], [3.212, 8.615, 20.83], [4.792, 8.476, 24.968], [8.295, 3.225, 24.972], [4.793, 4.594, 23.499], [6.544, 5.713, 23.208], [8.294, 4.6, 23.502], [9.956, 4.13, 19.38], [4.837, 9.673, 21.361], [7.089, 7.16, 18.126], [1.295, 8.477, 24.969], [4.794, 9.848, 23.496], [4.998, 1.888, 20.851], [8.408, 8.692, 18.591], [1.295, 6.036, 25.026], [3.657, 3.726, 19.1], [6.538, 3.186, 23.021], [8.442, 9.186, 16.735], [4.973, 5.286, 14.487], [3.959, 1.341, 17.356], [10.29, 2.915, 17.148], [6.654, 4.64, 19.253], [1.999, 8.014, 17.319], [2.26, 3.192, 16.73], [6.702, 3.73, 15.383], [8.514, 1.792, 15.381], [2.573, 7.318, 14.224], [6.648, 4.063, 17.15], [10.2, 10.392, 15.286], [1.042, 6.649, 17.436], [3.447, 1.736, 14.84], [7.039, 10.035, 19.069], [8.44, 6.858, 15.623], [0.999, 5.895, 15.848], [8.805, 7.142, 20.293], [1.848, 5.568, 18.434], [6.446, 0.308, 16.806]]}, "run_times": ["melt and quench of 2 cells with the learned potential PET-MAD, 64 runs (163 atoms): 2,560 to 5,248 s each on 4 vCPUs (AMD EPYC, Intel Xeon).", "r²SCAN relaxation, 128 runs (163 atoms): 107 to 1,574 s each on 16 vCPUs (AMD EPYC, Intel Xeon).", "HSE06 single point, 4 runs (163 atoms): 439 to 1,027 s each on 16 vCPUs (AMD EPYC, Intel Xeon)."]}